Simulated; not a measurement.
{"formula": "Sr3Mg2Au3In", "space_group": "Amm2", "property": "relaxed structure and formation energy", "method": {"name": "r²SCAN", "program": "dft", "known_error": "On alloys and other crystals with few anions or none in our tests, it missed measured formation enthalpies by 0.05 eV per atom and volumes by 1.5% on average. Its competing phases and elements may have used any of our builds. Put on one zero, their energies agreed within 0.13 meV per atom in nine of ten, but about one magnetic run in fifty ended in another state."}, "notes": ["A learned potential took the relaxation's first steps, and DFT finished it. No distortion of lower symmetry was looked for, except any that an order of spins or orbitals brings, so the crystal may be unstable against one.", "The values with spin–orbit coupling rest on a further run, with no atom moved. All the others leave it out.", "The hull is built from a list of measured and predicted phases of these elements, in the same method. Most of those were relaxed by a learned potential and then loosely by DFT, which in a few left the potential's cell as it was.", "In our tests the cohesive energies of 22 transition metals missed by 0.4 eV per atom on average, and a compound carries its elements' errors in proportion.", "The states at the Fermi level are averaged over about 0.1 eV.", "A label such as Sr1 counts that element's sites, in the structure's order.", "Our list of phases has no other structure of this formula, so none was compared."], "values": {"formation_energy_eV_per_atom": -0.66, "energy_above_hull_meV_per_atom": 21, "cohesive_energy_eV_per_atom": 3.05, "band_gap_eV": 0.0, "states_at_fermi_level_per_eV_per_atom": 0.56, "unenhanced_sommerfeld_coefficient_mJ_per_K2_per_mol_of_atoms": 1.33, "density_g_per_cm3": 7.11, "volume_Å3_per_atom": 26.41, "magnetic_order": "none", "formation_energy_with_spin_orbit_eV_per_atom": -0.669, "band_gap_with_spin_orbit_eV": 0.0, "states_at_fermi_level_with_spin_orbit_per_eV_per_atom": 0.56, "dimensions_of_bonding": 3, "is_polar": true, "nearest_neighbours_Å": {"Mg–Au": 2.83, "Au–In": 2.95, "Sr–Au": 3.21}, "neighbours": {"Sr1": "5 Au (1 at 3.25 and 4 at 3.26 Å), 2 In at 3.49 Å and 4 Mg at 3.65 Å", "Sr2": "5 Au (2 at 3.21, 2 at 3.24 and 1 at 3.31 Å), 2 In at 3.52 Å and 4 Mg (2 at 3.56 and 2 at 3.59 Å)", "Mg": "4 Au (2 at 2.83, 1 at 3.04 and 1 at 3.08 Å), 1 In at 3.23 Å, 1 Mg at 3.23 Å and 6 Sr (2 at 3.56, 2 at 3.59 and 2 at 3.65 Å)", "Au1": "4 Mg at 2.83 Å, 2 In at 2.95 Å and 3 Sr (1 at 3.25 and 2 at 3.31 Å)", "Au2": "2 Mg at 3.04 and 3.08 Å, 6 Sr (2 at 3.21, 2 at 3.24 and 2 at 3.26 Å) and 1 In at 3.22 Å", "In": "4 Au (2 at 2.95 and 2 at 3.22 Å), 2 Mg at 3.23 Å and 6 Sr (2 at 3.49 and 4 at 3.52 Å)"}, "lowest_mixture_of_other_formulas": [{"formula": "Sr2Mg4Au3", "space_group": "P-62m", "share_of_atoms": 0.5, "formation_energy_eV_per_atom": -0.606, "structure_is_by_analogy": true}, {"formula": "SrAu", "space_group": "P2_1/m", "share_of_atoms": 0.333, "formation_energy_eV_per_atom": -0.822, "structure_is_from": "the Materials Project"}, {"formula": "SrIn2", "space_group": "P6_3/mmc", "share_of_atoms": 0.167, "formation_energy_eV_per_atom": -0.621, "structure_is_from": "the Materials Project"}], "energy_above_that_mixture_meV_per_atom": 21}, "structure": {"cell": {"a": 4.349, "b": 13.709, "c": 7.975}, "sites": [["Sr", "2a", 0, 0, 0], ["Sr", "4d", 0, 0.2019, 0.3654], ["Mg", "4e", 0.5, 0.1179, 0.6935], ["Au", "2a", 0, 0, 0.5923], ["Au", "4e", 0.5, 0.1726, 0.0681], ["In", "2b", 0.5, 0, 0.3426]], "relaxed_in": "r²SCAN", "before_relaxation": {"source": "a calculated one, made by putting other elements into a structure from the Materials Project or the Crystallography Open Database and relaxing it with the learned potential PET-OMat", "space_group": "Amm2", "cell": {"a": 4.4, "b": 13.764, "c": 8.03}, "sites": [["Sr", "2a", 0, 0, 0], ["Sr", "4d", 0, 0.2005, 0.363], ["Mg", "4e", 0.5, 0.1186, 0.6951], ["Au", "2a", 0, 0, 0.5938], ["Au", "4e", 0.5, 0.1733, 0.0621], ["In", "2b", 0.5, 0, 0.3408]]}}, "notes_on_the_results": {"notes": ["The formation energy is relative to fcc Sr (ferromagnetic in r²SCAN, unlike the real metal; the moments lower that metal by about 8 meV per Sr atom), hcp Mg, fcc Au and tetragonal In.", "No lower state came from starting with parallel spins."]}, "run_times": {"relaxation_and_ground_state": ["The learned potential PET-MAD, first guess at the structure, which DFT may not use (9 atoms): 12 s on 4 vCPUs (AMD EPYC).", "r²SCAN single point, 5 runs (9 atoms): from 17 s (144 k-points, light settings) to 35 s (384 k-points) on 4 vCPUs (AMD EPYC), summing to 2.1 min.", "r²SCAN relaxation, 2 runs (9 atoms): 16 s (150 k-points, 6 steps) and 25 s (384 k-points, 4 steps) on 16 vCPUs (AMD EPYC).", "r²SCAN single point with band energies (9 atoms, 180 k-points, bands at 168 k-points): 20 s on 16 vCPUs (AMD EPYC).", "r²SCAN single point with density of states (9 atoms, 105 k-points, 840-point k-mesh for the density of states): 15 s on 16 vCPUs (AMD EPYC).", "r²SCAN+SOC single point with density of states (9 atoms, 105 k-points, 840-point k-mesh for the density of states): 48 s on 16 vCPUs (AMD EPYC).", "Together these used 42 vCPU-minutes."]}}